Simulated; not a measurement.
{"formula": "SrCoIrO6", "space_group": "P312", "property": "a calculation that gave no result", "of": {"calculation": "magnetocrystalline anisotropy", "settings": {"functional": "r2SCAN", "self-consistent": false}}, "method": {"name": "magnetocrystalline anisotropy, for the crystal as relaxed in r²SCAN+U (U = 2.3 eV on Co)", "program": "dft"}, "notes": ["The remaining notes are on the crystal's structure and ground state.", "The magnetic orders were compared without spin–orbit coupling, which is strong on Ir, and can change which is lowest.", "r²SCAN+U can choose the wrong magnetic order, or give one to a crystal that really has none."], "caution": "The crystal's structure or ground state is in some doubt; see the notes after the results.", "structure": {"cell": {"a": 5.039, "c": 5.351}, "sites": [["Sr", "1a", 0, 0, 0], ["Co", "1d", "1/3", "2/3", 0.5], ["Ir", "1f", "2/3", "1/3", 0.5], ["O", "6l", 0.0029, 0.3814, 0.6954]], "relaxed_in": "r²SCAN+U (U = 2.3 eV on Co)", "starting_structure": "a calculated one from the Alexandria database"}, "ground_state": {"method": "r²SCAN+U", "program": "dft", "energy_above_hull_meV_per_atom": 26, "magnetic_order": "antiferromagnetic"}, "notes_on_the_results": {"notes": ["The anisotropy is not settled, since the spins' response to spin–orbit coupling could not be solved.", "The remaining notes are on the crystal's structure and ground state.", "In its magnetic order, a distortion strains the crystal by up to 1.2% and shifts atoms by up to 0.03 Å, which is averaged out in the structure that is given.", "The crystal comes out as a metal with its U, which suits insulators: a U favours moments, and an order of charges or orbitals that would open a gap can be missed.", "Spin–orbit coupling takes the ground state's density of states at the Fermi level from 0.25 to 0.32 per eV per atom."]}, "run_times": {"this_calculation": ["r²SCAN single point with force-theorem magnetic anisotropy, stopped by an error (18 atoms, 192 k-points, spin-polarised): 2.3 min on 16 vCPUs (AMD EPYC)."]}}